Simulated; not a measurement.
{"material": "Y₃Au₂ on InP(001)", "family": "metallic compounds on III–V and II–VI semiconductors", "design": {"semiconductor": "InP", "face": "(001)", "contact": "Y3Au2"}, "name": "Y₃Au₂ on InP(001)", "semiconductor": "InP", "semiconductor_face": "(001)", "contact": "Y3Au2", "contact_structure": "relaxed from COD 2018283", "contact_space_group": "P4/mbm", "spin": "none, so any magnetic order is left out", "terminating_element": null, "segregated_element": null, "method": "Periodic cells of alternating semiconductor and contact, each with two interfaces and its own orientation of the contact, which takes the strain. The learned potential PET-MAD chose each cell's endings and arrangement. Our DFT code then relaxed all but the semiconductor's middle in r²SCAN (with that build's own PAW datasets, at 480 eV). That build's own runs of the bulk crystals set its energies and levels against tables of the crystals' lattices, energies of formation and HSE06 band edges. Those tables and the comparison with measurements were made beforehand, with older builds of our DFT code. The potential searched the cell twice, on slabs with 6 and with 12 Å of the contact, and the first structure was kept unless the second was over 0.02 J/m² lower by that potential. A barrier joins r²SCAN's Fermi level to the bulk's HSE06 band edges through the electrostatic potential in that middle, with spin–orbit coupling in the valence edge. It and the interface energy are means of the cell's two interfaces. The interface energy is against the bulk semiconductor and the strained contact, whose strain energy is the learned potential's, at the chemical potentials given, which are in the middle of any range that is left free, and against the pure element for any added atoms. That with no reservoir has each cell at the potentials that favour it least, of those that the two crystals allow. A relaxation has settled once its forces are under 0.12 eV/Å and the next step promises under 0.03 eV, or once they are under 0.35 eV/Å and two steps have gained under 0.03 eV.", "check_against_measurements": {"summary": "This method failed its comparison with measurements on such contacts. Against 47 published barriers of cleanly laid contacts on III–V crystals, nearly all pure metals and two on an antimony-covered face, it was 0.30 eV off (root mean square), and 0.19 eV too low on average. The difference between two contacts on one crystal was 0.22 eV off, which is worse than the 0.17 eV of predicting none, though the difference between two semiconductors under one metal did beat that. These compounds, the ordered alloys and interface energies are unchecked. So these values are this method's, and aren't known to be a real contact's.", "properties": {}}, "notes": ["every interface is clean and at 0 K; the search lets the outer 3 to 4 Å of each crystal mix, which for a reactive metal can take up most or all of the contact, as that may be only 11 Å thick", "the search is short and can miss the lowest arrangement, and the barriers have no image lowering or band bending", "the k-mesh is shifted to leave out the zone's centre, so states at a band's very edge aren't sampled; a negative barrier means that the Fermi level lies in the band, and its size is rough", "VASP supplied the band edges' small steps from the k-mesh to the true extrema, and the spin–orbit shift"], "caution": "Some of these results are doubtful; see the notes after them.", "electron_barrier_eV": -0.28, "hole_barrier_eV": 1.62, "hse06_band_gap_eV": 1.34, "interface_energy_J_per_m2": -1.64, "interface_energy_with_no_reservoir_J_per_m2": -1.11, "values_are": "means over the cells", "cells_without_a_result": 0, "barrier_standard_error_eV": 0.23, "barrier_standard_error_is": "from the difference between a cell's two interfaces", "chemical_potentials_against_the_elements_eV": {"In": -0.38, "P": -0.38, "Y": -0.65, "Au": -0.98}, "cells": [{"contact_face": "(001)", "contact_strains_percent": [2.8, 2.8], "area_angstrom2": 69.7, "formula": "Au12In32P39Y21", "electron_barrier_eV": -0.28, "hole_barrier_eV": 1.62, "interface_energy_J_per_m2": -1.64, "rough_electron_barriers_at_the_semiconductors_upper_and_lower_faces_from_the_field_in_its_middle_eV": [-0.05, -0.52], "k_mesh": [4, 4, 1], "largest_force_eV_per_angstrom": 0.052, "relaxation_settled": true, "thickest_mixed_layer_angstrom": 4.5, "contact_atoms": 33, "contact_atoms_over_3.6_angstrom_from_the_semiconductors": 10, "structure_from_the_learned_potential": {"lattice_angstrom": [[8.349, -0.0, 0.0], [-0.0, 8.349, 0.0], [2.324, 0.693, 38.231]], "species": ["Au", "Au", "Au", "Au", "P", "P", "Y", "Y", "Y", "Y", "P", "P", "P", "P", "Y", "In", "In", "In", "In", "P", "P", "P", "P", "In", "In", "In", "In", "P", "P", "P", "P", "In", "In", "In", "In", "P", "P", "P", "P", "In", "In", "In", "In", "P", "P", "P", "P", "In", "In", "In", "In", "P", "P", "P", "P", "In", "In", "In", "In", "P", "P", "P", "P", "In", "In", "In", "In", "P", "P", "P", "P", "In", "In", "In", "Y", "Y", "In", "P", "P", "P", "Y", "Y", "Y", "Y", "Au", "Au", "P", "P", "Au", "Au", "Y", "Y", "Y", "Y", "Au", "Au", "Au", "Au", "Y", "Y", "Y", "Y", "Y", "Y"], "cartesian_positions_angstrom": [[5.684, 1.574, -16.449], [0.746, 5.636, -16.385], [0.126, 8.356, -15.722], [6.274, 4.273, -15.72], [4.304, 8.087, -15.318], [2.032, 3.724, -15.112], [4.059, 5.564, -14.111], [2.19, 1.109, -13.898], [6.438, 0.778, -13.677], [0.01, 5.059, -13.512], [2.116, 6.786, -12.581], [6.104, 6.578, -12.523], [8.335, 2.417, -12.152], [4.239, 1.98, -12.028], [4.136, 7.78, -10.981], [2.013, 2.207, -10.503], [6.366, 2.204, -10.451], [1.331, 6.24, -10.217], [6.959, 6.204, -10.172], [2.114, 0.067, -8.951], [6.214, 0.047, -8.937], [2.109, 4.181, -8.916], [6.261, 4.152, -8.856], [4.167, 4.192, -7.403], [4.162, 8.398, -7.331], [0.024, 4.104, -7.383], [-0.009, 8.354, -7.379], [4.173, 6.276, -5.936], [4.172, 2.127, -5.91], [0.005, 6.235, -5.961], [0.004, 2.058, -5.908], [6.262, 2.087, -4.428], [6.262, 6.262, -4.428], [2.087, 2.087, -4.428], [2.087, 6.262, -4.428], [6.262, 4.174, -2.952], [6.262, 0.0, -2.952], [2.087, 4.174, -2.952], [2.087, 0.0, -2.952], [-0.0, 8.349, -1.476], [0.0, 4.174, -1.476], [4.174, 8.349, -1.476], [4.174, 4.174, -1.476], [0.0, 2.087, 0.0], [0.0, 6.262, 0.0], [4.174, 2.087, 0.0], [4.174, 6.262, 0.0], [2.087, 6.262, 1.476], [2.087, 2.087, 1.476], [6.262, 6.262, 1.476], [6.262, 2.087, 1.476], [2.087, 0.0, 2.952], [2.087, 4.174, 2.952], [6.262, 0.0, 2.952], [6.262, 4.174, 2.952], [4.174, 4.174, 4.428], [4.174, 8.349, 4.428], [0.0, 4.174, 4.428], [0.0, -0.0, 4.428], [4.128, 6.259, 5.911], [4.196, 2.094, 5.91], [-0.019, 6.26, 5.925], [0.026, 2.084, 5.94], [6.275, 2.033, 7.378], [6.215, 6.346, 7.343], [2.129, 2.069, 7.396], [2.052, 6.341, 7.397], [2.202, 0.03, 8.935], [6.364, 4.214, 8.87], [6.058, 0.012, 8.984], [2.206, 4.189, 8.968], [4.336, 3.376, 10.304], [0.014, 0.509, 10.373], [0.091, 3.387, 10.318], [6.432, 6.293, 10.795], [2.196, 6.552, 10.951], [5.167, 0.946, 11.607], [4.272, 5.145, 12.286], [0.182, 5.151, 12.34], [2.416, 0.519, 12.648], [2.328, 3.294, 13.512], [8.261, 7.98, 13.591], [6.395, 3.959, 13.775], [4.307, 7.311, 13.949], [0.416, 4.762, 15.456], [2.214, 0.654, 15.377], [6.588, 6.585, 15.374], [4.419, 2.634, 15.328], [7.979, 2.011, 16.026], [2.815, 6.14, 16.198], [0.344, 7.495, 17.154], [5.876, 4.529, 17.157], [2.274, 3.215, 17.133], [5.168, 0.473, 17.035], [6.396, 6.937, 19.062], [0.293, 4.966, 19.016], [4.561, 2.759, 19.1], [2.305, 0.783, 19.065], [3.171, 6.193, 19.01], [7.824, 2.039, 18.97], [0.301, 7.515, 21.094], [6.077, 4.494, 20.909], [2.392, 3.321, 21.179], [4.88, 0.326, 20.812]]}, "structure_relaxed_in_r2scan": {"lattice_angstrom": [[8.349, 0.0, 0.0], [0.0, 8.349, 0.0], [2.312, 0.891, 38.197]], "species": ["Au", "Au", "Au", "Au", "P", "P", "Y", "Y", "Y", "Y", "P", "P", "P", "P", "Y", "In", "In", "In", "In", "P", "P", "P", "P", "In", "In", "In", "In", "P", "P", "P", "P", "In", "In", "In", "In", "P", "P", "P", "P", "In", "In", "In", "In", "P", "P", "P", "P", "In", "In", "In", "In", "P", "P", "P", "P", "In", "In", "In", "In", "P", "P", "P", "P", "In", "In", "In", "In", "P", "P", "P", "P", "In", "In", "In", "Y", "Y", "In", "P", "P", "P", "Y", "Y", "Y", "Y", "Au", "Au", "P", "P", "Au", "Au", "Y", "Y", "Y", "Y", "Au", "Au", "Au", "Au", "Y", "Y", "Y", "Y", "Y", "Y"], "cartesian_positions_angstrom": [[5.616, 1.538, -16.454], [0.865, 5.659, -16.336], [0.188, 8.305, -15.67], [6.2, 4.174, -15.613], [4.358, 8.022, -15.308], [1.992, 3.738, -15.105], [4.029, 5.503, -14.072], [2.276, 1.094, -13.957], [6.477, 0.763, -13.719], [-0.034, 5.081, -13.52], [2.094, 6.8, -12.566], [6.078, 6.578, -12.49], [8.341, 2.452, -12.161], [4.218, 2.03, -12.046], [4.129, 7.832, -11.007], [2.016, 2.233, -10.552], [6.354, 2.228, -10.51], [1.35, 6.264, -10.201], [6.963, 6.222, -10.159], [2.109, 0.102, -8.933], [6.218, 0.079, -8.932], [2.107, 4.177, -8.898], [6.257, 4.147, -8.847], [4.167, 4.192, -7.408], [4.164, 8.397, -7.35], [0.021, 4.109, -7.398], [-0.01, 8.369, -7.404], [4.172, 6.276, -5.921], [4.172, 2.128, -5.894], [0.002, 6.249, -5.95], [0.002, 2.066, -5.888], [6.262, 2.087, -4.428], [6.262, 6.262, -4.428], [2.087, 2.087, -4.428], [2.087, 6.262, -4.428], [6.262, 4.174, -2.952], [6.262, 0.0, -2.952], [2.087, 4.174, -2.952], [2.087, 0.0, -2.952], [0.0, 8.349, -1.476], [0.0, 4.174, -1.476], [4.174, 8.349, -1.476], [4.174, 4.174, -1.476], [0.0, 2.087, 0.0], [0.0, 6.262, 0.0], [4.174, 2.087, 0.0], [4.174, 6.262, 0.0], [2.087, 6.262, 1.476], [2.087, 2.087, 1.476], [6.262, 6.262, 1.476], [6.262, 2.087, 1.476], [2.087, 0.0, 2.952], [2.087, 4.174, 2.952], [6.262, 0.0, 2.952], [6.262, 4.174, 2.952], [4.174, 4.174, 4.428], [4.174, 8.349, 4.428], [0.0, 4.174, 4.428], [0.0, 0.0, 4.428], [4.149, 6.254, 5.894], [4.21, 2.086, 5.906], [-0.014, 6.25, 5.895], [0.034, 2.078, 5.928], [6.293, 1.997, 7.41], [6.238, 6.328, 7.355], [2.141, 2.022, 7.413], [2.062, 6.298, 7.389], [2.19, -0.03, 8.928], [6.342, 4.182, 8.872], [6.075, -0.028, 8.979], [2.211, 4.149, 8.936], [4.323, 3.249, 10.311], [0.013, 0.475, 10.364], [0.084, 3.346, 10.293], [6.44, 6.246, 10.822], [2.179, 6.457, 10.956], [5.169, 0.893, 11.807], [4.279, 5.048, 12.232], [0.162, 5.068, 12.318], [2.488, 0.474, 12.664], [2.252, 3.243, 13.502], [8.287, 8.068, 13.574], [6.429, 3.726, 13.798], [4.218, 7.101, 13.99], [0.436, 4.846, 15.373], [2.26, 0.674, 15.393], [6.607, 6.624, 15.278], [4.323, 2.794, 15.352], [8.022, 2.048, 15.92], [2.82, 6.145, 16.282], [0.321, 7.535, 17.116], [5.758, 4.692, 17.094], [2.219, 3.306, 17.136], [5.216, 0.581, 16.873], [6.417, 7.079, 19.063], [0.318, 5.054, 19.06], [4.508, 2.888, 19.1], [2.221, 0.858, 19.067], [3.217, 6.306, 19.04], [7.747, 2.118, 18.922], [0.329, 7.624, 21.145], [6.049, 4.624, 20.908], [2.33, 3.463, 21.224], [4.919, 0.486, 20.799]]}}], "notes_on_the_results": {"notes": ["in cell 1 the two interfaces together are rich in the semiconductor's anions, as the search could choose among a face's endings and add atoms; a real contact with fewer to draw on could have another barrier", "at electron barriers under 0.09 eV the Fermi level is inside r²SCAN's own conduction band, whose electrons may hold the barrier up", "in its cell the two crystals have mixed, so the interface isn't abrupt: the barrier there is that of the mixed layer found, and not of the contact's own crystal and face, and the interface energy includes the heat of that reaction, as far as this thin cell and short search let it go", "the search could add or remove atoms at the chemical potentials given, as if from a reservoir, and the interface energy includes what that gained; had the two crystals been their only source, with pure elements left over, the same cells would give −1.11 J/m², or less if those elements reacted in turn"]}, "run_times": ["structure search with the learned potential PET-MAD (105 atoms): 632 s on 16 vCPUs (AMD EPYC).", "structure search with the learned potential PET-MAD (104 atoms): 654 s on 16 vCPUs (Intel Xeon).", "r²SCAN relaxation of a contact's cell in our DFT code (104 atoms): 102 s on 16 vCPUs (AMD EPYC).", "r²SCAN single point of a contact's cell in our DFT code (104 atoms): 90 s on 16 vCPUs (AMD EPYC).", "r²SCAN single point of the bulk semiconductor in our DFT code (2 atoms): 3 s on 16 vCPUs (AMD EPYC).", "r²SCAN single points of the bulk references in our DFT code, 5 runs (1 to 10 atoms): 4 to 11 s each on 8 vCPUs (AMD EPYC, Intel Xeon).", "r²SCAN single points of the bulk references in our DFT code (2 atoms): 5 s on 16 vCPUs (AMD EPYC)."]}